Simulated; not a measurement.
{"formula": "V2MnIr2CuGa2", "space_group": "P-4m2", "property": "Mössbauer parameters", "of": {"nucleus": "193Ir"}, "method": {"name": "r²SCAN", "program": "dft", "known_error": "These runs use the DFT code's usual PAW data, as the ground state did."}, "notes": ["The hyperfine field rests on the calculated magnetic order, leaves out its orbital and dipolar parts, which can be as large, and isn't given as a value. It has hardly been tested at this nucleus, and may be several times off.", "Spin–orbit coupling is left out, which can move the gradients at and beside Ir. In our tests it moved some heavy elements' by next to nothing, and Bi's in Bi₂Se₃ by over half.", "The gradients are those of the magnetic state, whose order, uneven filling of the orbitals or slight distortion can give a site a gradient or an asymmetry that the structure's symmetry forbids.", "The remaining notes are on the crystal's structure and ground state.", "r²SCAN can give a metal moments that are too large, or that the real one lacks, and can choose the wrong order."], "structure": {"cell": {"a": 4.251, "c": 5.963}, "sites": [["V", "2g", 0, 0.5, 0.2464], ["Mn", "1a", 0, 0, 0], ["Ir", "1b", 0.5, 0.5, 0], ["Ir", "1d", 0, 0, 0.5], ["Cu", "1c", 0.5, 0.5, 0.5], ["Ga", "2g", 0, 0.5, 0.7437]], "relaxed_in": "r²SCAN", "starting_structure": "a calculated one from the Open Quantum Materials Database"}, "values": {"sites": {"Ir1": {"isomer_shift_mm_per_s": 0.9, "quadrupole_splitting_mm_per_s": 0.46, "Vzz_1e21_V_per_m2": 2.98, "asymmetry": 0, "Vzz_axis": "along c", "contact_hyperfine_field_T": null}, "Ir2": {"isomer_shift_mm_per_s": 0.7, "quadrupole_splitting_mm_per_s": -0.49, "Vzz_1e21_V_per_m2": -3.16, "asymmetry": 0, "Vzz_axis": "along c", "contact_hyperfine_field_T": null}}, "mean_isomer_shift_mm_per_s": 0.8}, "ground_state": {"method": "r²SCAN", "program": "dft", "energy_above_hull_meV_per_atom": 74, "magnetic_order": "antiferromagnetic"}, "notes_on_the_results": {"notes": ["The parameters are for atoms at rest. Velocities are for the γ ray of 73 keV. The splitting has the sign of eQVzz, for the ground level's tabulated quadrupole moment Q of +751 mb (Stone, IAEA, INDC(NDS)-0833, 2021). A site's number counts its element's sites in the structure's order.", "At Ir1 the calculation gives a contact hyperfine field of zero.", "At Ir2 the calculation gives a contact hyperfine field of size 31.8 T.", "By Löwdin's projections in the DFT code, Ir1's d orbitals hold 8.01 electrons, and dxy + dx²−y² − (dxz + dyz)/2 − dz² is −0.04, with z along the axis of Vzz; Ir2's d orbitals hold 8.06 electrons, and dxy + dx²−y² − (dxz + dyz)/2 − dz² is +0.04, with z along the axis of Vzz. These counts move charge from anions to cations, so they compare only between sites with like neighbours, and to about 0.03 electron. A positive imbalance makes Vzz more positive, but uneven p orbitals, which aren't counted, often outweigh it.", "The isomer shift is against Ir metal, from the density at the nucleus by a straight line that is fitted to the measured shifts of 7 sites. So few sites make the known error itself unsure, and five of them are complex ions, which we calculated in salts of our own choice."]}, "run_times": {"this_property": ["r²SCAN single point with electric field gradients (16 atoms, 864 k-points, spin-polarised): 4.0 min on 16 vCPUs (Intel Xeon).", "r²SCAN single point with electric field gradients on a coarser k-mesh as a check (16 atoms, 384 k-points, spin-polarised): 5.4 min on 4 vCPUs (Intel Xeon).", "r²SCAN single point (16 atoms, 384 k-points, spin-polarised): 83 s on 16 vCPUs (AMD EPYC).", "Together these used 1.8 vCPU-hours."]}}